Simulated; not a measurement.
{"material": "amorphous Be₀.₅Hf₀.₅O₀.₉₁N₀.₃₉ on Si", "family": "amorphous insulators on silicon, germanium and other cubic channels", "design": {"channel": "Si", "host": "Hf", "guest": "Be", "share": 0.5, "nitrogen": 0.3}, "what": "one cell of amorphous Be₀.₅Hf₀.₅O₀.₉₁N₀.₃₉", "formula": "Be26Hf26N20O48", "method": "Quenched from the melt with the learned potential PET-MAD, which also gave the vibrations, and relaxed with its cell in r²SCAN (our DFT code). The gap with vibrations is from one snapshot, so its difference from the gap at rest is noisy. A gap is at Γ. It passes over one filled level for every 20 anions, and up to as many empty ones that are spread over fewer than ten atoms. The optical permittivity is from r²SCAN in VASP.", "check_against_measurements": {"summary": "This method failed its check, against internal photoemission from one group on 12 channels and photoemission from seven groups on silicon. Between channels, a change in the insulator's conduction edge over the channel's valence edge was 0.68 eV off (root mean square), where 0.5 was allowed and predicting no change gives 0.70. A change of insulator was 0.69 eV off for electrons, against 0.64, and 0.87 for holes, against 0.92. Without silica, both were about twice as far off as predicting no change. Against internal photoemission, the conduction edges of insulators other than silica lay 0.5 eV too low on silicon, on average, and 0.5 eV too high on germanium. Barriers for holes were 0.7 eV too high on average, and Al₂O₃'s and HfO₂'s on silicon 0.9 to 2.3 eV too high. Nine of the alloy channels weren't compared, SiGe among them. The channel's gap, which the barrier for electrons subtracts, is unchecked, as are the density, the permittivity and the bonds.", "properties": {}}, "caveats": ["By our own rule, a cell is partly crystallised if its cations' strongest Bragg peak is over half a perfect crystal's. Glassy ones have 0.15 to 0.4 of it, and some lie between.", "The hybrid's gaps of these glasses can miss those of real films by about 2 eV either way. Silica's is 9.9 eV against a measured 8.9 (Afanas'ev and Stesmans, 2000)."], "quench_ps": 14.7, "partly_crystallised": false, "density_g_cm3": 7.153, "optical_permittivity_zz": 4.396, "gap_ev": {"r2scan": 3.799, "hse06": 4.652, "dielectric_dependent_pbe0": 5.211, "dielectric_dependent_pbe0_with_vibrations": 5.237}, "cations": {"Be": {"anions_around": 3.385, "median_bond_angstrom": 1.607}, "Hf": {"anions_around": 5.846, "median_bond_angstrom": 2.12}}, "largest_force_left_ev_angstrom": 0.023, "structure_from_learned_potential": {"lattice_angstrom": [[11.148, 0.0, 0.0], [0.0, 11.148, 0.0], [0.0, 0.0, 11.148]], "sites_fractional": [["N", 0.2057, 0.139, 0.4032], ["O", 0.4473, 0.5295, 0.3515], ["N", 0.6533, 0.4222, 0.5293], ["O", 0.0214, 0.041, 0.586], ["N", 0.7132, 0.9766, 0.0716], ["O", 0.9195, 0.2639, 0.0561], ["O", 0.4424, 0.1148, 0.591], ["Hf", 0.6256, 0.5625, 0.3797], ["Hf", 0.6139, 0.065, 0.9548], ["Hf", 0.1376, 0.0769, 0.2372], ["O", 0.5257, 0.559, 0.1292], ["N", 0.2916, 0.4436, 0.7535], ["O", 0.2626, 0.5186, 0.51], ["N", 0.2463, 0.943, 0.6768], ["Be", 0.5766, 0.8544, 0.3422], ["N", 0.5844, 0.7272, 0.2812], ["Hf", 0.7954, 0.0891, 0.7347], ["Be", 0.3429, 0.4511, 0.408], ["Hf", 0.0841, 0.9551, 0.7906], ["Hf", 0.1809, 0.7033, 0.0335], ["O", 0.8474, 0.577, 0.6325], ["Hf", 0.4129, 0.6682, 0.2367], ["Hf", 0.6596, 0.7974, 0.118], ["Be", 0.2232, 0.1764, 0.9014], ["Hf", 0.9842, 0.6965, 0.5675], ["Hf", 0.8021, 0.0177, 0.2378], ["Be", 0.3486, 0.9049, 0.1485], ["O", 0.4725, 0.9481, 0.9008], ["O", 0.8684, 0.1183, 0.396], ["Be", 0.0385, 0.7287, 0.8528], ["Be", 0.8304, 0.6477, 0.9746], ["Be", 0.2247, 0.8044, 0.3147], ["Hf", 0.1702, 0.9976, 0.5045], ["O", 0.4703, 0.9361, 0.3734], ["Hf", 0.0914, 0.4389, 0.4327], ["Hf", 0.9273, 0.7176, 0.2992], ["Be", 0.625, 0.544, 0.0363], ["O", 0.8002, 0.5877, 0.3166], ["O", 0.5061, 0.1497, 0.0697], ["N", 0.8994, 0.9855, 0.8379], ["Hf", 0.9056, 0.3955, 0.6397], ["N", 0.908, 0.3779, 0.4466], ["Be", 0.7935, 0.8969, 0.4828], ["N", 0.97, 0.0327, 0.1631], ["O", 0.0951, 0.4469, 0.0499], ["Be", 0.5053, 0.7373, 0.6271], ["O", 0.7461, 0.9649, 0.5975], ["O", 0.7247, 0.8087, 0.7821], ["N", 0.0803, 0.4377, 0.6276], ["Hf", 0.5201, 0.2895, 0.5676], ["Be", 0.3838, 0.128, 0.1399], ["O", 0.8135, 0.8244, 0.2084], ["Be", 0.6644, 0.3031, 0.8008], ["Be", 0.0098, 0.3304, 0.1426], ["N", 0.5354, 0.3095, 0.7459], ["O", 0.596, 0.6605, 0.5348], ["O", 0.7054, 0.1842, 0.2316], ["O", 0.3795, 0.2296, 0.2388], ["Hf", 0.5693, 0.3032, 0.1622], ["O", 0.2257, 0.31, 0.9437], ["O", 0.3536, 0.7382, 0.9393], ["Be", 0.2224, 0.4606, 0.6298], ["Be", 0.4329, 0.842, 0.9726], ["O", 0.344, 0.1563, 0.8342], ["O", 0.6479, 0.3909, 0.298], ["N", 0.5198, 0.8826, 0.6366], ["O", 0.4727, 0.8467, 0.1072], ["Be", 0.9943, 0.5303, 0.1151], ["Be", 0.652, 0.9009, 0.7026], ["Hf", 0.4113, 0.0076, 0.7349], ["O", 0.8806, 0.5284, 0.0224], ["O", 0.6948, 0.932, 0.3811], ["O", 0.8649, 0.2117, 0.6189], ["O", 0.2703, 0.793, 0.181], ["Hf", 0.1237, 0.4397, 0.8526], ["O", 0.9621, 0.3646, 0.8241], ["O", 0.4157, 0.3631, 0.0607], ["Be", 0.1795, 0.9842, 0.0025], ["O", 0.5489, 0.6575, 0.7586], ["Hf", 0.2459, 0.3753, 0.1376], ["O", 0.3813, 0.3216, 0.4602], ["O", 0.1419, 0.9091, 0.3466], ["Hf", 0.826, 0.3719, 0.9499], ["O", 0.7434, 0.4208, 0.7831], ["O", 0.3577, 0.7035, 0.6383], ["O", 0.0397, 0.6671, 0.1492], ["Hf", 0.759, 0.2743, 0.3963], ["N", 0.0219, 0.5974, 0.4089], ["Hf", 0.563, 0.0042, 0.5054], ["O", 0.3053, 0.7159, 0.3807], ["N", 0.9011, 0.8083, 0.4585], ["Be", 0.3158, 0.2316, 0.3697], ["N", 0.1336, 0.8575, 0.9405], ["Be", 0.2565, 0.8029, 0.6389], ["O", 0.1202, 0.2481, 0.1774], ["O", 0.6383, 0.1769, 0.4898], ["N", 0.2765, 0.0269, 0.1178], ["N", 0.1105, 0.0922, 0.9221], ["O", 0.2337, 0.4164, 0.3124], ["O", 0.0032, 0.7954, 0.7291], ["O", 0.661, 0.4013, 0.036], ["Be", 0.8583, 0.8339, 0.827], ["Be", 0.8974, 0.4854, 0.3393], ["Hf", 0.9388, 0.092, 0.9941], ["Be", 0.4242, 0.5096, 0.0483], ["O", 0.3014, 0.5613, 0.11], ["Be", 0.9287, 0.1235, 0.5212], ["O", 0.9108, 0.7341, 0.9126], ["N", 0.7416, 0.2008, 0.8837], ["Hf", 0.3539, 0.6185, 0.8056], ["O", 0.4537, 0.5127, 0.9111], ["O", 0.1618, 0.7487, 0.5564], ["Hf", 0.67, 0.5457, 0.6583], ["Hf", 0.399, 0.3395, 0.8598], ["Be", 0.6466, 0.7164, 0.8486], ["O", 0.6266, 0.0345, 0.7698], ["N", 0.1508, 0.6205, 0.8664], ["Be", 0.268, 0.6618, 0.5041], ["N", 0.6833, 0.6701, 0.9839], ["O", 0.9676, 0.4364, 0.227]]}, "structure_after_r2scan": {"lattice_angstrom": [[11.052, 0.044, -0.15], [0.044, 11.191, -0.036], [-0.15, -0.036, 11.119]], "sites_fractional": [["N", 0.1894, 0.1799, 0.4001], ["O", 0.4455, 0.5289, 0.3475], ["N", 0.6449, 0.427, 0.5447], ["O", 0.0483, 0.056, 0.5943], ["N", 0.7005, 0.9648, 0.0741], ["O", 0.919, 0.2692, 0.0555], ["O", 0.4019, 0.0986, 0.5679], ["Hf", 0.6235, 0.5578, 0.3842], ["Hf", 0.6117, 0.0618, 0.9557], ["Hf", 0.1361, 0.0852, 0.2425], ["O", 0.528, 0.5794, 0.1226], ["N", 0.301, 0.446, 0.7548], ["O", 0.2592, 0.5176, 0.5097], ["N", 0.2516, 0.936, 0.6895], ["Be", 0.5735, 0.8536, 0.3368], ["N", 0.5837, 0.7229, 0.2893], ["Hf", 0.79, 0.0878, 0.734], ["Be", 0.3439, 0.4566, 0.4107], ["Hf", 0.0878, 0.9565, 0.7906], ["Hf", 0.1776, 0.7119, 0.0328], ["O", 0.8579, 0.5707, 0.636], ["Hf", 0.4086, 0.6728, 0.2402], ["Hf", 0.6508, 0.7807, 0.1187], ["Be", 0.2207, 0.1788, 0.8981], ["Hf", 0.9819, 0.7001, 0.5647], ["Hf", 0.8033, 0.0032, 0.2328], ["Be", 0.3506, 0.9112, 0.1651], ["O", 0.4686, 0.9447, 0.9033], ["O", 0.8725, 0.1011, 0.4019], ["Be", 0.0315, 0.7169, 0.8431], ["Be", 0.831, 0.6503, 0.9756], ["Be", 0.2379, 0.8207, 0.3314], ["Hf", 0.2092, 0.0446, 0.515], ["O", 0.4594, 0.9335, 0.3535], ["Hf", 0.0901, 0.4312, 0.4262], ["Hf", 0.9234, 0.7007, 0.2961], ["Be", 0.6073, 0.5446, 0.0124], ["O", 0.7947, 0.5732, 0.3105], ["O", 0.5033, 0.153, 0.0651], ["N", 0.898, 0.9853, 0.8352], ["Hf", 0.9114, 0.3882, 0.6345], ["N", 0.9019, 0.3701, 0.4407], ["Be", 0.7906, 0.9, 0.4771], ["N", 0.9694, 0.034, 0.1605], ["O", 0.0934, 0.4449, 0.0466], ["Be", 0.5046, 0.7376, 0.6223], ["O", 0.7449, 0.9646, 0.5936], ["O", 0.7301, 0.801, 0.7679], ["N", 0.0879, 0.4135, 0.6248], ["Hf", 0.5216, 0.2954, 0.5718], ["Be", 0.3849, 0.1321, 0.1424], ["O", 0.8109, 0.8127, 0.2029], ["Be", 0.6624, 0.2967, 0.8068], ["Be", 0.0169, 0.3336, 0.1352], ["N", 0.5322, 0.2768, 0.7522], ["O", 0.5994, 0.6612, 0.5368], ["O", 0.71, 0.176, 0.233], ["O", 0.3844, 0.2369, 0.2376], ["Hf", 0.5731, 0.3003, 0.165], ["O", 0.2304, 0.3117, 0.9414], ["O", 0.3529, 0.7339, 0.9409], ["Be", 0.2283, 0.4518, 0.6273], ["Be", 0.4244, 0.8431, 0.9777], ["O", 0.3366, 0.1558, 0.8278], ["O", 0.645, 0.3793, 0.3101], ["N", 0.5187, 0.8835, 0.6253], ["O", 0.4668, 0.8433, 0.1123], ["Be", 0.9992, 0.5309, 0.1151], ["Be", 0.6553, 0.898, 0.6908], ["Hf", 0.4125, 0.0085, 0.7366], ["O", 0.8787, 0.5322, 0.0302], ["O", 0.6863, 0.9324, 0.3769], ["O", 0.8625, 0.2066, 0.6136], ["O", 0.2654, 0.8013, 0.1921], ["Hf", 0.1247, 0.4407, 0.8473], ["O", 0.9561, 0.3777, 0.8233], ["O", 0.4204, 0.3727, 0.0632], ["Be", 0.1819, 0.9921, 0.0081], ["O", 0.5484, 0.6626, 0.7582], ["Hf", 0.2499, 0.3786, 0.1332], ["O", 0.3828, 0.3296, 0.464], ["O", 0.1778, 0.9388, 0.3707], ["Hf", 0.8219, 0.3797, 0.9532], ["O", 0.7264, 0.4216, 0.7915], ["O", 0.3599, 0.7016, 0.6379], ["O", 0.0421, 0.6649, 0.1515], ["Hf", 0.7615, 0.2527, 0.4016], ["N", 0.0208, 0.5931, 0.4163], ["Hf", 0.547, 0.0032, 0.4942], ["O", 0.3065, 0.7175, 0.3903], ["N", 0.8978, 0.8076, 0.448], ["Be", 0.3056, 0.2629, 0.3602], ["N", 0.1407, 0.8659, 0.9456], ["Be", 0.2558, 0.802, 0.6392], ["O", 0.1268, 0.2486, 0.1656], ["O", 0.627, 0.1726, 0.4963], ["N", 0.2775, 0.0327, 0.1253], ["N", 0.108, 0.0969, 0.9212], ["O", 0.2389, 0.4104, 0.3115], ["O", 0.9961, 0.7979, 0.7299], ["O", 0.6582, 0.401, 0.0402], ["Be", 0.8647, 0.8316, 0.8184], ["Be", 0.8866, 0.4673, 0.3297], ["Hf", 0.9375, 0.0981, 0.9902], ["Be", 0.4248, 0.5171, 0.0504], ["O", 0.3005, 0.5642, 0.1089], ["Be", 0.9409, 0.1169, 0.5263], ["O", 0.9133, 0.7325, 0.9122], ["N", 0.7474, 0.1968, 0.8869], ["Hf", 0.364, 0.6186, 0.8051], ["O", 0.4722, 0.5132, 0.9135], ["O", 0.159, 0.7375, 0.5663], ["Hf", 0.6797, 0.5562, 0.6663], ["Hf", 0.4043, 0.3359, 0.864], ["Be", 0.6485, 0.7237, 0.8444], ["O", 0.6259, 0.0238, 0.7713], ["N", 0.1455, 0.6194, 0.8653], ["Be", 0.266, 0.6593, 0.5096], ["N", 0.6833, 0.6678, 0.9739], ["O", 0.9789, 0.4353, 0.23]]}, "run_times": ["r²SCAN and HSE06 on the channel's crystal in our DFT code (8 atoms): 26 s on 16 vCPUs (Intel Xeon).", "melt, quench and vibrations of the glass with PET-MAD, 6 runs (120 atoms): 2,384 to 2,789 s each on 4 vCPUs (AMD EPYC).", "r²SCAN relaxation of the glass in our DFT code, 6 runs (120 atoms): 161 to 2,088 s each on 16 vCPUs (AMD EPYC, Intel Xeon).", "levels of the glass in our DFT code, once with HSE06 and twice with dielectric-dependent PBE0, 6 runs (120 atoms): 482 to 999 s each on 16 vCPUs (AMD EPYC, Intel Xeon).", "melt and quench of the insulator on the channel with PET-MAD, 10 runs (240 atoms): 552 to 3,649 s each on 16 vCPUs (AMD EPYC, Intel Xeon).", "r²SCAN relaxation of the stack in our DFT code, 10 runs (240 atoms): 148 to 358 s each on 16 vCPUs (AMD EPYC, Intel Xeon)."]}